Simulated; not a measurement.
{"formula": "Tl4Y3BiTe8", "space_group": "R-3m", "property": "Bader charges", "method": {"name": "r²SCAN+rVV10, with Bader's analysis of the density", "program": "our DFT code", "known_error": "In our tests on over 100 crystals, our DFT code's and VASP's mean charges of an element differed by 0.01 e in the median, and by about 0.3 e at most, in perchlorates, where our DFT code's match a calculation with all the electrons."}, "notes": ["Sites are numbered by element in the order of the structure's list, and are given only where an element's atoms differ by 0.05 e or more.", "A Bader charge is not an oxidation state: in a salt it's usually smaller, and in an alloy it also counts how the atoms share the space.", "Our own script averages the atoms' charges, and gives any maximum of the density on a bond between two like atoms of a non-metal or metalloid to those atoms.", "The values leave out spin–orbit coupling.", "The remaining notes are on the crystal's structure and ground state.", "Without spin–orbit coupling, the gap in r²SCAN+rVV10 of a compound of Pb, Bi or Po can be far wider than the real one, as it is in PbTe and Bi₂Te₃.", "With spin–orbit coupling a gap in r²SCAN+rVV10 is usually too narrow, so it needn't be nearer the real one than the gap without."], "values": {"mean_charges_e": {"Tl": 0.49, "Y": 1.86, "Bi": 0.87, "Te": -1.05}, "charges_of_unlike_sites_e": {"Te1": -1.18, "Te2": -1.01}, "mean_basin_volumes_Å3": {"Tl": 32.0, "Y": 16.7, "Bi": 26.2, "Te": 43.2}}, "structure": {"cell": {"a": 8.891, "c": 24.111}, "sites": [["Tl", "3a", 0, 0, 0], ["Tl", "9e", 0.5, 0, 0], ["Y", "9d", 0.5, 0, 0.5], ["Bi", "3b", 0, 0, 0.5], ["Te", "6c", 0, 0, 0.2386], ["Te", "18h", 0.1644, 0.8356, 0.0941]], "relaxed_in": "r²SCAN+rVV10", "starting_structure": "a calculated one from the Alexandria database"}, "ground_state": {"method": "r²SCAN+rVV10", "program": "our DFT code", "energy_above_hull_meV_per_atom": 5, "magnetic_order": "none"}, "notes_on_the_results": {"notes": ["The remaining notes are on the crystal's structure and ground state.", "Spin–orbit coupling takes the ground state's density of states at the Fermi level from 0.00 to 0.02 per eV per atom."]}, "run_times": {"this_property": ["Our DFT code, r²SCAN+rVV10 single point with Bader charges (16 atoms, 108 k-points): 12 s on 16 vCPUs (AMD EPYC)."]}}